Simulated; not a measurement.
{"material": "amorphous Ta₉₄Nb₆ oxide", "family": "optical oxide films and glasses", "design": {"base": "Ta", "second": "Nb", "second_percent": 6, "third": null, "third_percent": 0, "fourth": null, "fourth_percent": 0}, "nominal_atomic_percent": {"Nb": 1.71, "O": 71.43, "Ta": 26.86}, "method": "The learned potential PET-MAD-S 1.6 cooled 6 melts of about 98 atoms (starting temperature 4200 to 4300 K) at 93 to 95 K/ps, with its pressure corrected to DFT's, to 45% of their starting temperature, and then to 300 K in a few ps. r²SCAN+rVV10 then relaxed each glass's atoms and volume at 0 K. Springs kept the hot anions from pairing. So fast a quench leaves more disorder than a real glass has, and the composition may really crystallise or unmix. VASP then calculated the cells in r²SCAN+rVV10 at one k-point, without spin. A cell counts as relaxed if no force is over 0.15 eV/Å. A learned potential proposes how the ions follow a strain or a field, and directions in which it slides are pinned. That can leave one cell's modulus a fifth too high. The moduli are Voigt's averages, an upper bound. Neighbours are counted within 1.32 times the cation's usual distance to its three nearest anions, and their means are over the cations. The mean bond length averages each kind of bond's median. The formation energy is from the elements' crystals and molecules, whose runs had their own cutoff and k-meshes, with no correction. The electrons' responses are plain r²SCAN's. The spectrum is of independent electrons on a finer mesh, with the empty bands raised by HSE06's shift. Tauc's line is fitted where α is 30,000 to 200,000 per cm, and no gap is given where it ends well below the cells' lowest transitions. The index is at 633 nm, from ε∞ in a finite field, with that spectrum's dispersion.", "check_against_measurements": {"summary": "Against measurements on dense films and bulk glasses of oxides and oxynitrides, this method's mean error, and its root-mean-square error in a change, were: density 1% low and 5% (45 cases); Young's modulus 18% low and 21% (29 cases); index 1% high and 3% (34 cases); dielectric constant κ 3% low and 37% (76 cases); Tauc gap 13% low and 23% (31 cases, and 1 with no value). Over amorphous materials of all sorts, they were 1% high and 2% for 50 bond lengths, and 1% high and 13% for 53 coordination numbers. No formation energy or thermal conductivity was compared.", "properties": {"density": {"bar": "met", "least_change_taken_as_resolved": "12%"}, "Young's modulus": {"bar": "missed, with an error in a change of 21% (23% among films), against a bar of 11% and 64% for predicting no change", "least_change_taken_as_resolved": "26%"}, "refractive index": {"bar": "missed, with an error in a change of 4.1% among films, against a bar of 3.5% and 19% for predicting no change", "least_change_taken_as_resolved": "7%"}, "dielectric constant κ": {"bar": "missed, with an error in a change of 37% (45% among films), against a bar of 15% and 90% for predicting no change", "least_change_taken_as_resolved": "57%"}, "Tauc gap": {"bar": "missed, with an error in a change of 23%, against a bar of 9% and 39% for predicting no change", "least_change_taken_as_resolved": "26%"}, "mean bond length": {"bar": "missed, with an error in a change of 2.7% among films, against a bar of 2% and 22% for predicting no change", "least_change_taken_as_resolved": "4%"}, "mean coordination number": {"bar": "missed, with an error in a change of 13% (15% among films), against a bar of 10% and 69% for predicting no change", "least_change_taken_as_resolved": "17%"}}}, "density_g_per_cm3": {"mean": 7.195, "standard_error": 0.104, "cells": 6}, "youngs_modulus_gpa": {"mean": 96.316, "standard_error": 3.783, "cells": 5}, "refractive_index": {"mean": 2.112, "standard_error": 0.005, "cells": 4}, "static_dielectric_constant": {"mean": 19.642, "standard_error": 0.55, "cells": 4}, "tauc_gap_ev": {"mean": 4.597, "standard_error": 0.029, "cells": 4}, "mean_coordination": {"mean": 5.708, "standard_error": 0.035, "cells": 6}, "mean_bond_length_angstrom": {"mean": 1.964, "standard_error": 0.006, "cells": 6}, "formation_energy_ev_per_atom": {"mean": -3.013, "standard_error": 0.004, "cells": 6}, "reuss_lower_bound_on_youngs_modulus_gpa": 85.984, "neighbours": {"Nb": {"O": {"number": 5.4, "median_distance_angstrom": 1.939}}, "O": {"Nb": {"number": 0.129, "median_distance_angstrom": 1.939}, "Ta": {"number": 2.155, "median_distance_angstrom": 1.966}}, "Ta": {"O": {"number": 5.728, "median_distance_angstrom": 1.966}}}, "spectrum": {"note": "Near and below the gap it includes the defect states that so fast a quench leaves.", "photon_energy_ev": [3.6, 4.1, 4.6, 5.1, 5.6, 6.1, 6.6, 7.1, 7.6], "epsilon_2": [0.0, 0.0, 0.058, 0.851, 2.958, 4.966, 5.666, 5.505, 5.077]}, "notes_on_the_results": {"remarks": ["Cell 3 gave no elastic constants. They came out unstable, which this method's noise can cause.", "HSE06's highest filled and lowest empty levels at Γ, which may be a defect's, lie 4.41, 4.72, 4.57, 4.50 eV apart in the cells. It puts the six levels on each side of the gap 1.05 eV further apart, on average, than r²SCAN does.", "Tauc's line is fitted to the cells' mean r²SCAN spectrum of independent electrons, raised by that much, where α is 30,000 to 200,000 cm⁻¹. α first reaches 10,000 cm⁻¹ at 4.70 eV and 100,000 cm⁻¹ at 5.20 eV.", "The cells' own indices are 2.122, 2.106, 2.120, 2.101, and those cells' mean density is 7.280 g/cm³."]}, "run_times": ["melt and quench on the learned potential PET-MAD-S 1.6 (with VASP's single points, to correct its pressure), 6 runs (98 atoms): 3,776 to 5,488 s each on 4 vCPUs (AMD EPYC, Intel Xeon).", "r²SCAN+rVV10 relaxation in VASP, 6 runs (98 atoms): 1,026 to 2,100 s each on 16 vCPUs (AMD EPYC, Intel Xeon).", "r²SCAN response to a field in VASP, 4 runs (98 atoms): 1,616 to 3,317 s each on 16 vCPUs (AMD EPYC, Intel Xeon).", "r²SCAN+rVV10 force constants in VASP, 4 runs (98 atoms): 518 to 775 s each on 16 vCPUs (AMD EPYC, Intel Xeon).", "r²SCAN+rVV10 elastic constants in VASP, 5 runs (98 atoms): 832 to 1,442 s each on 16 vCPUs (AMD EPYC, Intel Xeon).", "HSE06 levels in VASP, 4 runs (98 atoms): 259 to 470 s each on 16 vCPUs (AMD EPYC).", "r²SCAN optical spectrum in VASP, 4 runs (98 atoms): 761 to 1,082 s each on 16 vCPUs (AMD EPYC).", "r²SCAN+rVV10 elastic constants in VASP, with no result: 1,642 s on 16 vCPUs (AMD EPYC)."]}